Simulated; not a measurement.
{"formula": "Sr2V2O7", "space_group": "P-1", "property": "surface energy and band edges", "of": {"face": "(1 0 0)", "termination": "2 O, with O at 0.41 Å beneath it as cut"}, "method": {"name": "r²SCAN on a slab, with HSE06 for the band edges that are marked so", "program": "dft", "known_error": "In our tests on ten faces, ionisation energies were on average 0.4 eV off in HSE06 and 0.8 in r²SCAN, and up to 1.1 and 1.7 too low (MgO), and seven faces' affinities 0.3 and 0.4 eV off on average, and up to 0.9 and 1.2; the surface energy is untested."}, "notes": ["The band edges are the crystal's own, and leave out the face's states in the gap.", "The cut isn't flat, but goes round some atoms.", "The slab is bare and stoichiometric. A learned potential (PET-OMat) chose its cut and starting positions, from which r²SCAN relaxed it, with its middle held. A reconstruction may have been missed.", "The remaining notes are on the crystal's structure and ground state.", "In our tests on thirteen oxides of pentavalent V, the gap in r²SCAN was from 13% narrower than the measured one to 30% wider, and more often wider."], "values": {"surface_energy_J_per_m2": 0.51, "ionisation_energy_eV": 7.82, "electron_affinity_eV": 4.01, "ionisation_energy_hse06_eV": 8.6, "electron_affinity_hse06_eV": 3.54, "gap_at_face_eV": 3.13, "filled_surface_states_above_valence_top_eV": 0.68, "tensile_surface_stress_averaged_over_directions_N_per_m": 0.5, "outer_atoms_move_out_from_slab_middle_A": {"O": -0.11}}, "structure": {"cell": {"a": 7.052, "b": 7.1, "c": 12.979, "alpha": 99.2, "beta": 93.59, "gamma": 90.88}, "sites": [["Sr", "2i", 0.0751, 0.3421, 0.3444], ["Sr", "2i", 0.2472, 0.7336, 0.1535], ["Sr", "2i", 0.3291, 0.2859, 0.6389], ["Sr", "2i", 0.3656, 0.8738, 0.8621], ["V", "2i", 0.158, 0.8189, 0.4173], ["V", "2i", 0.165, 0.196, 0.0891], ["V", "2i", 0.2203, 0.3987, 0.8909], ["V", "2i", 0.4453, 0.8023, 0.6133], ["O", "2i", 0.0089, 0.3266, 0.5455], ["O", "2i", 0.0074, 0.8717, 0.8406], ["O", "2i", 0.0495, 0.971, 0.3506], ["O", "2i", 0.0731, 0.2827, 0.9723], ["O", "2i", 0.0742, 0.4341, 0.7887], ["O", "2i", 0.3003, 0.6748, 0.3406], ["O", "2i", 0.3013, 0.3629, 0.1652], ["O", "2i", 0.3026, 0.6586, 0.6706], ["O", "2i", 0.3043, 0.9363, 0.5305], ["O", "2i", 0.309, 0.0093, 0.0533], ["O", "2i", 0.3133, 0.6032, 0.9576], ["O", "2i", 0.3843, 0.3182, 0.4507], ["O", "2i", 0.3912, 0.2526, 0.8405], ["O", "2i", 0.4586, 0.0338, 0.29]], "relaxed_in": "r²SCAN", "starting_structure": "a calculated one from the Materials Project", "slab": {"atoms": 132, "thickness_A": 21.1, "surface_cell": {"a": 7.1, "b": 12.98, "gamma": 99.2}}}, "ground_state": {"method": "r²SCAN", "program": "dft", "energy_above_hull_meV_per_atom": 0, "magnetic_order": "none"}, "notes_on_the_results": {"notes": ["The cut breaks 15.4 Sr–O (2.52 to 2.74 Å) bonds per nm², besides 2.2 Sr–O (3.23 Å) contacts, for the two new faces together."]}, "run_times": {"this_property": ["The learned potential PET-OMat, first guess at the structure, which DFT may not use (44 atoms): 15 s on 4 vCPUs (AMD EPYC).", "The learned potential PET-OMat, screening and relaxations of candidate slabs, 4 runs: from 3.5 min (at most 128 atoms, 1 face) to 15 min (at most 128 atoms, 8 faces) on 16 vCPUs, summing to 39 min.", "r²SCAN relaxation in a fixed cell, 6 runs (cell with vacuum): from 44 s (44 atoms, 9 k-points, 5 steps) to 2.1 min (132 atoms, 6 k-points, 6 steps) on 16 vCPUs (AMD EPYC), summing to 8.8 min.", "r²SCAN single point, 12 runs: from 11 s (44 atoms, 24 k-points) to 63 s (88 atoms, 9 k-points, cell with vacuum) on 16 vCPUs (AMD EPYC), summing to 6.7 min.", "r²SCAN single point (44 atoms, 4 k-points, cell with vacuum): 34 s on 4 vCPUs (AMD EPYC).", "r²SCAN single point with band energies, 5 runs: from 10 s (44 atoms, 12 k-points, bands at 1 k-point) to 2.6 min (132 atoms, 6 k-points, bands at 17 k-points, cell with vacuum) on 16 vCPUs (AMD EPYC), summing to 7.0 min.", "HSE06 single point with band energies (44 atoms, 12 k-points, bands at 4 k-points): 42 s on 32 vCPUs (AMD EPYC).", "HSE06 single point, 2 runs (88 atoms, 2 k-points, cell with vacuum): 14 min each on 32 vCPUs (AMD EPYC).", "HSE06 single point (44 atoms, 4 k-points, cell with vacuum): 11 min on 16 vCPUs (AMD EPYC).", "Together these used 35 vCPU-hours.", "These runs were for 3 cuts of its faces together."]}}